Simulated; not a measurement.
{"formula": "Sc4Hf3NbN8", "space_group": "R-3m", "property": "orbital make-up of the electronic states", "method": {"name": "r²SCAN, with Löwdin's projections of the states", "program": "our DFT code", "known_error": "In our tests on 61 crystals, our DFT code and VASP agreed within 0.05 eV on a centre and 1 point on a share nine times in ten, but another choice of orbitals often changes a share by 10 to 60% of itself, and typically moves a centre by 0.1 eV, or by 0.3 for an early metal's d and 0.7 for a metal's p."}, "notes": ["Our DFT code projects the states on free atoms' orbitals, made orthogonal by Löwdin's method, and our own script averages over energy, so counts and shares are approximate.", "A shell's centre is the mean energy of the middle 80% of its filled states, over all its element's atoms, and its marks are the means around their 10% and 90% points. Its count includes its share of the bonds, so a formally empty shell has one too.", "What a shell has below the lowest energy that is counted, as in the 2s bands of N, O and F, is left out, so its count can be short.", "Energies are from the Fermi level, and states are counted down to −12 eV. A shell may have gaps between its marks, so its centre is a mean and needn't be a level. Weight in a distant band can pull a mark far out, and the centre too.", "Densities of states are of both spins, and are converged to about 5%, except beside narrow peaks and in dips. Those at the Fermi level are averaged over about 0.1 eV, so beside a steep edge they take in its tail.", "The rest of the states lies in shells that aren't named, such as most elements' outer s, or in no orbital, as between the atoms. Most metals' empty p shells aren't projected on, so their neighbours' counts and shares take in part of that weight.", "The d shell of Sc is wide enough to take in part of the neighbours' states, so its weight in the filled states and at the Fermi level can be too high.", "These states are calculated without spin–orbit coupling, which would split Hf 5d."], "values": {"filled_shells": {"Sc 3d": {"electrons_per_atom": 1.5, "centre_eV": -4.17, "lower_mark_eV": -6.4, "upper_mark_eV": -0.6}, "Hf 5d": {"electrons_per_atom": 2.2, "centre_eV": -4.84, "lower_mark_eV": -6.9, "upper_mark_eV": -0.9}, "Nb 4d": {"electrons_per_atom": 3.4, "centre_eV": -3.82, "lower_mark_eV": -6.6, "upper_mark_eV": -0.3}, "N 2p": {"electrons_per_atom": 4.2, "centre_eV": -5.01, "lower_mark_eV": -6.6, "upper_mark_eV": -3.5}}, "states_at_the_fermi_level_per_eV_per_atom": 0.26, "mean_states_per_eV_per_atom_in_ranges_from_the_fermi_level": {"−1.5 to 0 eV": 0.18, "−0.3 to 0 eV": 0.27, "0 to 0.3 eV": 0.24, "0 to 1.5 eV": 0.31}, "shares_at_the_fermi_level_percent": {"Nb 4d": 30, "Sc 3d": 25, "Hf 5d": 22, "N 2p": 19, "the rest": 3}, "states_at_the_fermi_level_per_eV_per_atom_of_its_element": {"Sc 3d": 0.26, "Hf 5d": 0.3, "Nb 4d": 1.24, "N 2p": 0.097}}, "structure": {"cell": {"a": 6.342, "c": 15.607}, "sites": [["Sc", "3a", 0, 0, 0], ["Sc", "9e", 0.5, 0, 0], ["Hf", "9d", 0.5, 0, 0.5], ["Nb", "3b", 0, 0, 0.5], ["N", "6c", 0, 0, 0.2483], ["N", "18h", 0.1658, 0.8342, 0.0842]], "relaxed_in": "r²SCAN", "starting_structure": "a calculated one from the Alexandria database"}, "ground_state": {"method": "r²SCAN", "program": "our DFT code", "energy_above_hull_meV_per_atom": 38, "magnetic_order": "none"}, "notes_on_the_results": {"notes": ["Within 1.5 eV of the Fermi level the density of states, per eV and atom and averaged over about 0.1 eV, is highest (0.39) at +0.85 eV. Within 1.5 eV of the Fermi level it is lowest (0.091) at the lower end of that range."]}, "run_times": {"this_property": ["Our DFT code, r²SCAN single point with density of states (16 atoms, 7×7×7 k-mesh, 13×13×13 k-mesh for the density of states): 29 s on 16 vCPUs (AMD EPYC)."]}}